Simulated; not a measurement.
{"formula": "Sr2ScTaO6", "space_group": "P2_1/c", "property": "point defect", "of": {"defect": "N on O's site", "site": ["O", "4e", 0.3153, 0.2299, 0.0316]}, "method": {"name": "HSE06 supercell at one k-point, with the atoms held where r²SCAN left them after a search in PBEsol, and corrected for its size", "program": "VASP 6.6.1, with our DFT code for the band gap and the permittivities, and pydefect 0.10.1 for the correction"}, "notes": ["Each charge's spin was chosen at a k-point that splits degenerate levels, and in PBEsol unless another came close there, so a higher one may be the true one. Only the nearest neighbours are listed, so longer bonds may be left out.", "In such a compound of Ta, HSE06's gap may be too wide as well as too narrow, and the levels' depths err with it.", "The remaining notes are on the crystal's structure and ground state.", "In a wide-gap oxide of Ti, V, Nb, Ta, Mo or W, the gap in r²SCAN is typically 0 to 15% below the measured edge of absorption, by our tests."], "caution": "Some of these results are doubtful; see the notes after them.", "values": {"host_band_gap_eV": 5.09, "stable_charges": [3, 2, 0, -1], "transition_levels": [{"charges": "+3/+2", "above_valence_band_eV": 0.93, "below_conduction_band_eV": 4.17}, {"charges": "+2/0", "above_valence_band_eV": 1.78, "below_conduction_band_eV": 3.31}, {"charges": "0/-1", "above_valence_band_eV": 1.94, "below_conduction_band_eV": 3.16}]}, "structure": {"cell": {"a": 5.703, "b": 5.704, "c": 9.862, "beta": 125.28}, "sites": [["Sr", "4e", 0.2539, 0.0201, 0.7499], ["Sc", "2a", 0, 0, 0], ["Ta", "2d", 0.5, 0, 0.5], ["O", "4e", 0.197, 0.0098, 0.2569], ["O", "4e", 0.2619, 0.7173, 0.0309], ["O", "4e", 0.3153, 0.2299, 0.0316]], "relaxed_in": "r²SCAN", "starting_structure": "a calculated one from the Materials Project"}, "ground_state": {"method": "r²SCAN", "program": "our DFT code", "energy_above_hull_meV_per_atom": 0, "magnetic_order": "none"}, "notes_on_the_results": {"notes": ["Charges from +3 to −1 were calculated, in a supercell of 80 atoms whose images lie 11.4 Å apart. There, at one mean-value k-point, away from Γ, VASP relaxed 20 defect structures with PBEsol, and then, with r²SCAN, the best at each charge that the defect held. A relaxation stops, often at its first step in the second functional, once it is predicted to gain under 4 meV more in the first or 8 meV in the second, and that gain is counted. One that runs out of steps may have up to 50 meV left. The size correction (after Kumagai and Oba) uses a static permittivity of 30 to 36 by axis. Of three sites it is on the one that is lowest at a charge of −1, by 0.01 and 0.04 eV in PBEsol. Its other charges were started only there, and on another site its levels may differ.", "VASP then ran HSE06 on five of the defect's structures and on the perfect cell, with the atoms held. Those are the states that were stable in r²SCAN or might become so, and the hybrid hasn't tested any other charge. The valence-band top is the perfect cell's highest level, moved by r²SCAN's step from its k-point to the true top, and the gap of 5.1 eV is HSE06's by our DFT code. These values leave out spin–orbit coupling, which narrows the ground state's gap by 0.06 eV.", "As the Fermi level rises through the gap, the defect's charge goes from +3 to +2, then 0, then −1. (+3/+2) lies 0.93 eV above the valence-band top and 4.17 eV below the conduction-band bottom. (+2/0) lies 1.78 eV above the valence-band top and 3.31 eV below the conduction-band bottom. It takes more than one electron at once (negative U), and there the charge +1 lies 0.20 eV higher. (0/−1) lies 1.94 eV above the valence-band top and 3.16 eV below the conduction-band bottom.", "Counting from the valence-band top, the study from r²SCAN's energies, in the same gap, has (+3/+2) at 1.02 eV; (+2/0) at 1.65 eV; (0/−1) at 1.96 eV.", "At a charge of −1, it has 1 Ta at 1.89 Å, 1 Sc at 2.08 Å and 1 Sr at 2.60 Å, where O had 1 Ta at 1.99 Å, 1 Sc at 2.10 Å and 1 Sr at 2.57 Å. At a charge of 0, with one unpaired electron and 71% of the atoms' spin on one N, it has 1 Ta at 2.04 Å, 1 Sc at 2.15 Å and 1 Sr at 2.65 Å, where O had 1 Ta at 1.99 Å, 1 Sc at 2.10 Å and 1 Sr at 2.57 Å. At a charge of +2, with one unpaired electron and 64% of the atoms' spin on one N, it has 1 O at 1.40 Å and 1 Ta at 2.12 Å, where O had 1 Ta at 1.99 Å, 1 Sc at 2.10 Å and 1 Sr at 2.57 Å (of which 1 Sr is now 3.09 Å away and 1 Sc is now 2.32 Å away), and lies 0.6 Å off the site, and one O atom has moved 0.9 Å towards the defect's site. At a charge of +3, with two unpaired electrons and 82% of the atoms' spin on one N and one O, it has 1 O at 1.30 Å, where O had 1 Ta at 1.99 Å, 1 Sc at 2.10 Å and 1 Sr at 2.57 Å (of which 1 Sr is now 3.32 Å away, 1 Sc is now 2.39 Å away and 1 Ta is now 2.29 Å away), and lies 0.8 Å off the site, and one O atom has moved 0.9 Å towards the defect's site.", "At a charge of +3, HSE06 leaves a force of 1.2 eV/Å, net of any in the perfect cell, on an atom, so that state might gain up to some tenths of an eV by relaxing."], "on_the_method": {"known_error": "Only two deep acceptors' levels were checked, which were 0.06 and 0.13 eV deeper than measured."}}, "run_times": {"this_property": ["Our DFT code, r²SCAN single point (20 atoms, 36 k-points): 6 s on 4 vCPUs (Intel Xeon 6975P-C).", "Our DFT code, HSE06 single point with band energies (20 atoms, 24 k-points, bands at 3 k-points): 56 s on 16 vCPUs (AMD EPYC).", "Our DFT code, r²SCAN single point with band energies (20 atoms, 80 k-points, bands at 4 k-points): 27 s on 4 vCPUs (Intel Xeon).", "Our DFT code, r²SCAN DFPT Γ-point phonons, permittivity and Born charges with their ground state (20 atoms, 36 k-points, further k-points of its own for the field's response): 39 s on 16 vCPUs (AMD EPYC).", "pydefect, finite-size charge corrections, 26 runs: 2 to 4 s each on 4 vCPUs, summing to 55 s.", "Its runs, timed or not, include those on the perfect crystal, and the semilocal search for the defect's structures."]}}